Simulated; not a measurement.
{"formula": "La5Ir4Sn10", "space_group": "P4/mbm", "property": "surface energy and work function", "of": {"face": "(2 1 0)", "terminations": ["Sn (out of LaSn), with LaIrSn (out of LaIr2Sn2) at 0.65 Å and LaSn at 1.41 Å beneath it as cut", "IrSn (out of LaIr2Sn2), with La (out of LaSn) at 0.79 Å and LaSn2 at 1.15 Å beneath it as cut"]}, "method": {"name": "r²SCAN on a slab", "program": "dft", "known_error": "In our r²SCAN tests, work functions were 0.2 eV too low on average and up to 0.7 (37 faces of 16 crystals), and five elements' mean surface energies within 21% of measurement; compounds' are untested."}, "notes": ["The surface stress is rough: in our test on one face of a metal, it went from 0.8 to 1.9 N/m with the mesh and the thickness.", "The cut isn't flat, but goes round some atoms.", "The cut breaks 20.7 La–Sn (3.31 to 3.64 Å), 9.3 La–Ir (3.36 to 3.68 Å), 5.3 Sn–Sn (2.83 to 3.29 Å), 2.7 Ir–Sn (2.67 to 2.75 Å) and 2.7 La–La (4.20 to 4.26 Å) bonds per nm², for the two new faces together.", "The slab's two sides differ, so its energy and stress are their means, and any pair of numbers is in the order of the terminations.", "The slab is bare and stoichiometric. A learned potential (PET-OMat) chose its cut and starting positions, from which r²SCAN relaxed it, with its middle held. A reconstruction may have been missed, and no other thickness was tried.", "The values leave out spin–orbit coupling."], "structure": {"cell": {"a": 14.196, "c": 4.719}, "sites": [["La", "2a", 0, 0, 0], ["La", "4h", 0.1109, 0.6109, 0.5], ["La", "4h", 0.3229, 0.8229, 0.5], ["Ir", "8i", 0.0272, 0.2453, 0], ["Sn", "4g", 0.4295, 0.9295, 0], ["Sn", "8i", 0.1546, 0.8015, 0], ["Sn", "8j", 0.0018, 0.1636, 0.5]], "relaxed_in": "r²SCAN", "starting_structure": "a calculated one from the Materials Project", "slab": {"atoms": 76, "thickness_A": 12.7, "surface_cell": {"a": 4.72, "b": 31.74, "gamma": 90.0}}}, "values": {"mean_surface_energy_J_per_m2": 1.15, "work_function_eV": [3.7, 3.59], "mean_tensile_surface_stress_averaged_over_directions_N_per_m": 0.6, "outer_atoms_move_out_from_slab_middle_A": [{"Sn": -0.1}, {"Sn": -0.05, "Ir": -0.55}]}, "ground_state": {"method": "r²SCAN", "program": "dft", "energy_above_hull_meV_per_atom": 12, "magnetic_order": "none"}, "notes_on_the_results": {"notes": ["Another cut of this face gives 1.17 J/m², as the mean of its two sides."]}, "run_times": {"this_property": ["The learned potential PET-OMat, first guess at the structure, which DFT may not use (38 atoms): 10 s on 4 vCPUs (Intel Xeon).", "The learned potential PET-OMat, screening and relaxations of candidate slabs, 4 runs: from 2.4 min (at most 112 atoms, 1 face) to 3.4 min (at most 144 atoms, 4 faces) on 16 vCPUs (AMD EPYC), summing to 11 min.", "r²SCAN relaxation in a fixed cell, 7 runs (cell with vacuum): from 2.1 min (76 atoms, 16 k-points, 6 steps) to 16 min (76 atoms, 16 k-points, 11 steps) on 16 vCPUs (AMD EPYC), summing to 51 min.", "r²SCAN single point, 12 runs: from 2.1 min (38 atoms, 252 k-points) to 6.3 min (76 atoms, 24 k-points, cell with vacuum) on 16 vCPUs (AMD EPYC), summing to 46 min.", "Together these used 29 vCPU-hours.", "These runs were for 7 cuts of its faces together."]}}